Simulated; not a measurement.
{"film": "Ir", "face": "Ir(111)", "precursor": "IrCp(CO)2", "co_reactants": ["H2O2"], "abbreviations": {"CpH": "cyclopentadiene, C5H6", "Cp": "cyclopentadienyl, C5H5"}, "about": "A calculated cycle of thermal atomic layer deposition (ALD), in growth on one face of the film itself, so it says nothing of nucleation on another material. Its values are calculated, and use a measurement only where they say so. The precursor and the process may never have been tried, and volatility wasn't calculated. * marks an adsorbed species, (g) a gas and (s) a solid. Formulas show which atoms are joined, and no multiple bonds.", "caveat": "In rev-vdW-DF2's tests of this slab with Cl, CO and an adatom, a finer k-mesh than the energies' moved an energy of adsorption by up to 0.02 eV (1.0%), a wider cell (where the site was the same) by 0.05 eV (2.3%), and more held layers by 0.06 eV (2.9%), where the percentages are of those energies' mean size.", "series": ["Thermal ALD on Ir(111) with H2O2, in which the metal's precursor changes", "Thermal ALD on Ir(111) from IrCp(CO)2, in which the co-reactant changes", "Thermal ALD from IrCp(CO)2 and H2O2, in which the film or its face changes"], "conditions": "IrCp(CO)2 at 10 Pa for 2 s, then H2O2 at 100 Pa for 10 s, each followed by 5 s in vacuum.", "method": {"slab": "The slab was cut from the crystal at rev-vdW-DF2's lattice (a = 3.859 Å), and is 11.1 Å thick, with its lowest 67% of atoms held.", "dft": "Plane-wave PAW DFT in our DFT code. Each adsorbed fragment and each step was calculated alone on a slab about 11 to 14 Å wide. Learned potentials proposed poses and paths, and rev-vdW-DF2 gave the structures and the adsorbates' harmonic vibrations. r²SCAN+rVV10, optB88-vdW and RPBE are single points on those. optB88-vdW is close kin to rev-vdW-DF2, so their agreement shows little. RPBE has no dispersion, and can leave a molecule unbound on those structures, which acts as a false barrier to its landing, so its kinetics means little for bulky precursors.", "network": "The steps were listed by rule: the loss of each ligand, the scissions of small fragments, chosen transfers of H and of ligands, and the ways to volatile products. A step outside that list may be faster. A metal complex or silane that any of our cycles doses is taken only in the pose in which it lands, even where a step makes it on the face. Some have a form that is lower by 0.2 to about 2 eV, so such a step can be far too slow. A larger ligand breaks down only by the one or two routes that a rough search with the learned potential PET-MAD found easiest, and takes H in one order. That choice matters: for one Ru precursor, adding other cycles' carbon fragments cut the growth 7 to 600 times, and the precursor's own deposition thousands of times.", "rates": "Harmonic transition-state theory, on the adsorbates' own modes less a saddle's lowest, with those under 50 cm⁻¹ raised to that, and ideal gases with their full entropy. There's no tunnelling, and equivalent paths count once. Diffusion and a molecule's landing in its adsorbed state are assumed to have no barrier. An atom joins or leaves a solid, with no barrier, as a bare adatom. On a flat face a lone one usually lies well above the solid, so the last ligand may leave more easily at a real step or island. A metal atom can also do so with one of the face's O, as at a kink, and in a further run with one halogen. Either can give etching, which may or may not be real. Where DFT's layers of a compound film's own elements, or of Al or Zn, gather into islands, atoms also pass straight between those and the solids, which can speed etching as well as growth, though a step's values are a lone adatom's. Other atoms first have to leave theirs.", "simulation": "Our own mean-field rate equations, with 15 sites a nm² and nothing fitted to measurements, ran from the clean face for up to 100 cycles. Residues can go on building up for thousands, so even a growth that isn't marked as still changing may later fall, or stop. By-products never return, one with a metal, Si or B but no C or H leaves no faster than its vapour pressure in that functional allows (where it isn't also a reactant, and the calculated solids and 100 Pa of O2 can make it up; RPBE's is often many powers of ten above the others', and can give false etching), and the face keeps its structure. In a cycle, residues stay on top and block the face, and a solid that their chemical potentials favour is only noted. The precursor was also run by itself, on the steps that all its cycles on this face share, and once more with its metal's carbides, nitrides, oxides and phosphides free to grow and one atomic layer of the film within reach. Any carbon of its own can also become graphite, with no barrier, in a third such run, and in no other. In those three its own O, and its N except on a nitride, are crowded as its other fragments are. No other solid has a surface of its own, so the model can miss the growth of an oxide that ends a real window. The cycles ended sooner only where they repeated exactly, or were very slow to integrate. Any others are marked as still changing if their deposit varied by over 5% plus 0.005 atoms a nm² in the last 30, unless they swing. A swing's mean can depend on the time steps. Bare foreign adatoms that are under 1e-20 a site name no solid, unless the face also holds islands of them, or bare carbon chains.", "crowding": "A fragment's binding weakens as in DFT's layers of it, or of one with the same two or more atoms other than H, and steeply beyond the densest, which a small cell can make too sharp for a large ligand. Any other, and NH3, is raised by the layer's spreading pressure times its van der Waals footprint, and if it's volatile by at most its binding. Any attraction in DFT's layers is left out, unless single atoms gather into islands. A gas with a calculated vapour pressure counts as volatile above 1e-4 Pa, a sharp switch that can itself start or stop the growth. Only this cycle's own layers lend their curves, so another cycle on this face may crowd the same fragment differently. A molecule that may lie on top of the layer takes almost no room, so one that evaporates slowly can pile up past a layer. A metal complex's saddle is raised as its reactants are, and any other by the mean of its two sides. There are no hydrogen bonds between unlike species, so NH3 and H2O are hindered too much. In 5678 of our rev-vdW-DF2 calculations of a fragment or a saddle in a layer of another, made after this rule was chosen, the mean rise was 0.52 eV, and 0.80 eV by this rule, whose mean error was 0.50 eV (77% of the rises' mean size). 40% of those layers were of O, CO, Cl or F, and 75% on pure metals. A full layer can jam, since a step's products need their whole size in it, which can give a false lack of growth. Growth can be very sensitive to those sizes: making one residue 7% smaller cut one cycle's a hundredfold, and giving fragments that differ only in H their own sizes, in place of one, moved some onsets by over 200 K, in several functionals alike. The model also assumes that H crowds only H, that bare metal atoms crowd only each other, that a co-reactant's own O, N, halogen, Si, B, Al or Zn species crowd only each other (but for O beside a halide or oxide precursor), and that all the rest crowd each other. In DFT's layers those groups do crowd each other. The assumption stands in for a real layer's defects and for reactions on top of it, so the groups' amounts can add up to more than a real face holds. One further run has a single group. Where a layer was calculated in two cells, and its lone fragment binds more strongly in the wider one than in the narrower, that gain is left out, as is any smaller repulsion."}, "checks_against_measurements": ["This model missed our pass mark against published processes (70% of each outcome right, and temperatures within 50 K, better than guessing their median and 75% in order). So did an earlier version, whose cases guided its changes. It ran at its own doses, on flat faces, and is fitted to no case, but wasn't built blind to any. Growth counted, self-limited or not, at any temperature that the paper tried, unless one foreign solid stayed favoured. The figures are rev-vdW-DF2's. Its new cases are too few for a pass. Of 6 processes that grew the metal, it grew it in 3, but all of those are just old cases with one more dose. In 6 that grew an oxide or a nitride, it grew no metal, but nothing else either. For 7 precursors, its temperatures of decomposition were a mean 219 K from the published ones (42% of the absolute temperature; +162 K with its sign), or 120 K (23%; +40 K) if their carbon can become graphite, against 85 K for guessing their median. Many of the published ones are only upper bounds, and one is disputed. On the old cases, which are no test of the changes, it grew the metal in 19 of the 24 that did (RPBE in 4, and rev-vdW-DF2 in 2 if every adsorbate crowds every other), and wrongly in 3 of the 11 that didn't. It was off by 78 K (16%; +58 K) in 18 lowest reported temperatures of growth, against 47 K for guessing, and by 267 K (50%; +255 K) in 8 of decomposition, or 126 K (24%; +37 K) with graphite, against 86 K. Temperatures outside 50 to 650 °C count as those ends, and without graphite 9 of the 15 precursors didn't decompose below 650 °C. Most of the processes that grew the metal burn the ligands of Ru, Rh or Ir, and none confirms the model's growth from a chloride, or of a silicide or an aluminide.", "Against the tabulated enthalpies of 26 whole reactions of 12 precursors (halides, carbonyls and RuO₄), for each molecule of precursor, the mean absolute error was 1.57 eV (47% of the mean size) in rev-vdW-DF2, 1.59 (47%) in r²SCAN+rVV10, 1.94 (57%) in optB88-vdW and 1.76 (52%) in RPBE. Every one was too far uphill in every method, so the methods' spread doesn't show this error. VASP repeated three of them in all but RPBE, and was a further 0.05 to 0.36 eV uphill (2% to 13% of the error). In rev-vdW-DF2, 93 differences between them of over 0.3 eV (5.1 on average) were 15% off, and 95% had the right sign. So rev-vdW-DF2 missed our pass mark (0.5 eV and 15%). For 3 that burn two precursors' ligands, the mean absolute error was 5.53 eV (8.9% of the mean size) in rev-vdW-DF2, 4.46 (7.1%) in r²SCAN+rVV10, 5.67 (9.1%) in optB88-vdW and 4.88 (7.8%) in RPBE. So rev-vdW-DF2 missed our pass mark (the same).", "Against 15 barriers of small molecules on Ru, Rh, Ir and NiAl, derived from measurements (three are those of functionals that match molecular beams, one of them RPBE), the mean absolute error was 0.41 eV (46% of the mean size) in rev-vdW-DF2, 0.50 (55%) in r²SCAN+rVV10, 0.35 (39%) in optB88-vdW and 0.16 (18%) in RPBE. On average rev-vdW-DF2 put the 7 from the gas 0.56 eV (77%) too low, the 5 splittings on the surface 0.29 eV (31%) too low and the 3 recombinations 0.28 eV (22%) too high. In rev-vdW-DF2, 29 differences between them of over 0.2 eV (0.87 on average) were 58% off, and 86% had the right sign. So rev-vdW-DF2 missed our pass mark (0.2 eV and 25%, with differences under 50% off and 85% right in sign). RPBE met it. Trends between faces are barely tested. No measured case had a halogen, a precursor or a large ligand, or was on Mo or a silicide.", "Against 9 binding energies of H, O and small molecules on Ru, Rh and Ir, derived from measurements, the mean absolute error was 0.33 eV (29% of the mean size) in rev-vdW-DF2, 0.49 (43%) in r²SCAN+rVV10, 0.33 (29%) in optB88-vdW and 0.29 (25%) in RPBE. In rev-vdW-DF2, all of them were too strong. RPBE's error is mostly that of NH₃ and two alkanes, which it binds too weakly or not at all. In rev-vdW-DF2, 7 differences between them of over 0.2 eV (0.61 on average) were 25% off, and 100% had the right sign. So rev-vdW-DF2 missed our pass mark (0.2 eV and 25%, with differences under 50% off and 85% right in sign). Trends between faces are barely tested. No measured case had a halogen, a precursor or a large ligand, or was on Mo or a compound."], "this_network": {"fragments": 85, "steps": {"with a saddle": 148, "with no saddle on their lowest proposed path": 1, "with an estimated top": 2, "left out for want of a value": 2}, "layers": 12, "left_out": ["CH3CH* + O* → CH3C* + OH*", "OOH* → O2* + H*"]}, "how_steps_are_given": "Each functional's list is the reaction energy and the barrier (electronic, in eV), and log10 of the rate constant per second at 200, 300 and 400 °C. All are for the bare face, and count from reactants that lie apart, so crowding changes them. A rate is the constant times each reactant's coverage, and a landing's is for one site at its dose's pressure. The bonds and the prefactor are rev-vdW-DF2's, and the prefactor goes with the electronic barrier at 300 °C. The lists of fastest steps rank only scissions, chosen transfers and desorption, and not additions or most other reverse steps, which may be faster.", "cycle": {"simulation": "rev-vdW-DF2's at 325 °C", "outcome": "self-limited growth", "its last cycle's balance for each Ir atom, to two figures, without traces but with side reactions, which an endless supply of gas can make huge": "IrCp(CO)2(g) + 16 H2O2(g) → Ir(s) + 0.18 CpH(g) + 5.3 CO2(g) + 0.99 CO(g) + 0.81 H2(g) + 2.6 O2(g) + 17 H2O(g)", "route": "One closed route along that cycle's net flows, for one unit of Ir. Others run beside it, so its net reaction needn't be the balance.", "net": {"reaction": "IrCp(CO)2(g) + 29/2 H2O2(g) → Ir(s) + 7 CO2(g) + 17 H2O(g)", "electronic energy, and free energy at 200, 300 and 400 °C with each gas at 1 bar, in eV": {"rev-vdW-DF2": [-46.34, -51.82, -52.91, -53.97], "r²SCAN+rVV10": [-47.99, -53.47, -54.56, -55.62], "optB88-vdW": [-46.25, -51.73, -52.83, -53.89], "RPBE": [-47.2, -52.68, -53.77, -54.83]}, "agreement": "The functionals agree on the sign at 300 °C, where they differ by up to 1.73 eV, or 3% of its mean size.", "by_other_methods": {"about": "Enthalpy at 298 K, partly from measurement. The gases and the solid's free atoms are in each method, in Gaussians, with rev-vdW-DF2's vibrations. The atoms condense by their elements' measured enthalpies of sublimation (CRC Handbook, 2000), and a compound forms from its elements in rev-vdW-DF2. It has no spin–orbit coupling, whose lowering of a heavy atom would put deposition further downhill. No rate or simulation uses it. Against the tabulated enthalpies of 12 reductions of gaseous halides and oxides by H₂, the mean absolute error was 0.46 eV (20% of the mean size) in ωB97M-V, 0.55 (23%) in ωB97M(2) and 0.35 (15%) in CCSD(T). So ωB97M-V missed our pass mark (0.5 eV and 15%). On the 26 reactions by which the slabs' methods were checked, the mean absolute error was 0.72 eV (21% of the mean size) in ωB97M-V, 0.85 (25%) in ωB97M(2) and 0.32 (9.4%) in CCSD(T). On the 3 that burn ligands, the mean absolute error was 1.68 eV (2.7% of the mean size) in ωB97M-V, 1.68 (2.7%) in ωB97M(2) and 0.32 (2.1%) in CCSD(T) (on the 1 that gave a value). No scored case had Rh or Ir.", "enthalpy_at_25_°C_eV": {"CCSD(T)": -48.96, "ωB97M-V": -48.45, "ωB97M(2)": -48.45}}}, "doses": [{"dose": "IrCp(CO)2", "sum": "IrCp(CO)2(g) + 3 O* → Ir(s) + CCHCHCHC* + 2 CO2(g) + H2O(g)", "steps": [{"step": "IrCp(CO)2(g) → IrCp(CO)2*", "rev-vdW-DF2": [-3.55, 0.0, 3.7, 3.6, 3.6], "r²SCAN+rVV10": [-4.08, 0.0, 3.7, 3.6, 3.6], "optB88-vdW": [-3.45, 0.0, 3.7, 3.6, 3.6], "RPBE": [-1.36, 0.0, 3.7, 3.6, 3.6]}, {"step": "IrCp(CO)2* → IrCp(CO)* + CO*", "rev-vdW-DF2": [-0.35, 0.32, 9.5, 10.2, 10.7], "r²SCAN+rVV10": [-0.42, 0.3, 9.7, 10.4, 10.9], "optB88-vdW": [-0.41, 0.27, 10.1, 10.7, 11.1], "RPBE": [-0.88, 0.0, 13.0, 13.1, 13.1], "bonds_at_the_saddle": "Ir–C 2.41 Å", "log10_prefactor": 13.0}, {"step": "IrCp(CO)* → Ir(Cp)* + CO*", "rev-vdW-DF2": [-0.37, 0.06, 12.0, 12.1, 12.2], "r²SCAN+rVV10": [-0.42, 0.03, 12.3, 12.3, 12.4], "optB88-vdW": [-0.39, 0.05, 12.1, 12.2, 12.3], "RPBE": [-0.55, 0.04, 12.2, 12.3, 12.3], "bonds_at_the_saddle": "Ir–C 2.47 Å", "log10_prefactor": 12.6}, {"step": "Ir(Cp)* → Ir* + (Cp)*", "note": "Its top is the highest of several saddles.", "rev-vdW-DF2": [0.58, 1.16, -0.8, 1.2, 2.6], "r²SCAN+rVV10": [0.58, 1.19, -1.2, 0.9, 2.3], "optB88-vdW": [0.65, 1.24, -1.7, 0.4, 1.9], "RPBE": [1.27, 1.9, -8.7, -5.4, -3.0], "bonds_at_the_saddle": "Ir–C 2.44 Å", "log10_prefactor": 11.4}, {"step": "(Cp)* → cyclo[CCHCHCHCH]* + H*", "rev-vdW-DF2": [0.6, 1.15, 2.8, 4.7, 6.0], "r²SCAN+rVV10": [0.56, 1.15, 2.8, 4.7, 6.0], "optB88-vdW": [0.66, 1.21, 2.1, 4.1, 5.6], "RPBE": [0.68, 1.21, 2.2, 4.2, 5.6], "bonds_at_the_saddle": "C–H 1.57 Å", "log10_prefactor": 14.8}, {"step": "cyclo[CCHCHCHCH]* → CHCHCHCHC*", "rev-vdW-DF2": [-0.77, 0.88, 4.1, 5.6, 6.8], "r²SCAN+rVV10": [-0.87, 0.86, 4.3, 5.9, 7.0], "optB88-vdW": [-0.73, 0.92, 3.6, 5.3, 6.5], "RPBE": [-0.75, 0.9, 3.9, 5.5, 6.7], "bonds_at_the_saddle": "C–C 2.00 Å", "log10_prefactor": 13.4}, {"step": "CHCHCHCHC* → CCHCHCHC* + H*", "rev-vdW-DF2": [-0.17, 0.52, 9.1, 9.9, 10.5], "r²SCAN+rVV10": [-0.21, 0.49, 9.4, 10.2, 10.7], "optB88-vdW": [-0.2, 0.55, 8.8, 9.7, 10.3], "RPBE": [-0.25, 0.49, 9.4, 10.1, 10.7], "bonds_at_the_saddle": "C–H 1.32 Å", "log10_prefactor": 14.4}, {"step": "Ir* → Ir(s)", "reaction_energy_eV": {"rev-vdW-DF2": -1.83, "r²SCAN+rVV10": -1.93, "optB88-vdW": -1.73, "RPBE": -1.72}}, {"step": "CO* + O* → CO2*", "times": "2", "rev-vdW-DF2": [0.8, 1.28, -0.9, 1.5, 3.2], "r²SCAN+rVV10": [0.99, 1.42, -2.3, 0.4, 2.2], "optB88-vdW": [0.75, 1.3, -1.0, 1.4, 3.0], "RPBE": [0.36, 1.35, -1.5, 1.0, 2.7], "bonds_at_the_saddle": "O–C 1.76 Å", "log10_prefactor": 12.8}, {"step": "CO2* → CO2(g)", "times": "2", "rev-vdW-DF2": [0.17, 0.17, 12.3, 12.5, 12.6], "r²SCAN+rVV10": [0.26, 0.26, 11.4, 11.7, 11.9], "optB88-vdW": [0.22, 0.22, 11.8, 12.0, 12.2], "RPBE": [-0.1, 0.0, 13.0, 13.1, 13.1], "log10_prefactor": 14.0}, {"step": "H* + O* → OH*", "times": "2", "rev-vdW-DF2": [0.26, 1.18, 1.0, 3.1, 4.6], "r²SCAN+rVV10": [0.29, 1.33, -0.6, 1.8, 3.5], "optB88-vdW": [0.25, 1.21, 0.7, 2.9, 4.4], "RPBE": [0.2, 1.17, 1.1, 3.2, 4.7], "bonds_at_the_saddle": "O–H 1.43 Å", "log10_prefactor": 13.5}, {"step": "2 OH* → H2O* + O*", "rev-vdW-DF2": [-0.49, 0.0, 13.0, 13.1, 13.1], "r²SCAN+rVV10": [-0.47, 0.0, 13.0, 13.1, 13.1], "optB88-vdW": [-0.48, 0.0, 13.0, 13.1, 13.1], "RPBE": [-0.58, 0.0, 13.0, 13.1, 13.1], "bonds_at_the_saddle": "O–H 1.23 Å, H–O 1.20 Å", "log10_prefactor": 13.1}, {"step": "H2O* → H2O(g)", "rev-vdW-DF2": [0.53, 0.53, 10.0, 10.8, 11.3], "r²SCAN+rVV10": [0.7, 0.7, 8.2, 9.3, 10.1], "optB88-vdW": [0.52, 0.52, 10.1, 10.9, 11.4], "RPBE": [0.08, 0.08, 13.0, 13.1, 13.1], "log10_prefactor": 15.5}]}, {"dose": "H2O2", "sum": "CCHCHCHC* + 29/2 H2O2(g) → 5 CO2(g) + 16 H2O(g) + 3 O*", "steps": [{"step": "H2O2(g) → H2O2*", "times": "29/2", "rev-vdW-DF2": [-0.66, 0.0, 5.1, 5.1, 5.1], "r²SCAN+rVV10": [-0.84, 0.0, 5.1, 5.1, 5.1], "optB88-vdW": [-0.66, 0.0, 5.1, 5.1, 5.1], "RPBE": [-0.08, 0.0, 2.8, 2.9, 2.9]}, {"step": "H2O2* → 2 OH*", "times": "29/2", "rev-vdW-DF2": [-2.38, 0.07, 12.1, 12.3, 12.4], "r²SCAN+rVV10": [-2.59, 0.11, 11.8, 12.0, 12.1], "optB88-vdW": [-2.38, 0.07, 12.2, 12.3, 12.4], "RPBE": [-2.07, 0.14, 11.4, 11.7, 11.8], "bonds_at_the_saddle": "O–O 1.58 Å", "log10_prefactor": 12.9}, {"step": "2 OH* → H2O* + O*", "times": "16", "values": "as above"}, {"step": "CCHCHCHC* + O* → CCHCH(O)CHC*", "rev-vdW-DF2": [0.71, 1.25, -1.2, 1.1, 2.8], "r²SCAN+rVV10": [0.72, 1.4, -2.8, -0.2, 1.6], "optB88-vdW": [0.77, 1.26, -1.2, 1.1, 2.7], "RPBE": [0.76, 1.26, -1.3, 1.0, 2.7], "bonds_at_the_saddle": "C–O 2.01 Å", "log10_prefactor": 12.1}, {"step": "CCHCH(O)CHC* → CCHCHO* + CHC*", "rev-vdW-DF2": [0.11, 0.87, 5.2, 6.7, 7.8], "r²SCAN+rVV10": [0.01, 0.9, 4.9, 6.5, 7.6], "optB88-vdW": [0.09, 0.84, 5.5, 7.0, 8.0], "RPBE": [-0.01, 0.87, 5.2, 6.8, 7.9], "bonds_at_the_saddle": "C–C 2.26 Å", "log10_prefactor": 14.4}, {"step": "CCHCHO* → CCHCO* + H*", "rev-vdW-DF2": [-0.08, 0.65, 7.9, 8.9, 9.6], "r²SCAN+rVV10": [-0.07, 0.68, 7.5, 8.5, 9.3], "optB88-vdW": [-0.04, 0.71, 7.1, 8.3, 9.1], "RPBE": [-0.16, 0.56, 8.8, 9.6, 10.2], "bonds_at_the_saddle": "C–H 1.46 Å", "log10_prefactor": 14.5}, {"step": "CCHCO* → CHC* + CO*", "rev-vdW-DF2": [-0.43, 0.69, 6.9, 8.1, 8.9], "r²SCAN+rVV10": [-0.61, 0.68, 7.0, 8.2, 9.0], "optB88-vdW": [-0.43, 0.67, 7.1, 8.3, 9.1], "RPBE": [-0.52, 0.69, 6.9, 8.2, 9.0], "bonds_at_the_saddle": "C–C 2.06 Å", "log10_prefactor": 14.2}, {"step": "CHC* + O* → CHCO*", "times": "2", "rev-vdW-DF2": [-0.66, 1.32, -1.1, 1.3, 3.0], "r²SCAN+rVV10": [-0.48, 1.48, -2.9, -0.1, 1.8], "optB88-vdW": [-0.74, 1.29, -0.9, 1.5, 3.2], "RPBE": [-0.95, 1.3, -1.0, 1.5, 3.1], "bonds_at_the_saddle": "C–O 2.00 Å", "log10_prefactor": 12.9}, {"step": "CHCO* → CO* + CH*", "times": "2", "rev-vdW-DF2": [-1.31, 0.41, 9.4, 10.1, 10.6], "r²SCAN+rVV10": [-1.49, 0.37, 9.9, 10.5, 10.9], "optB88-vdW": [-1.3, 0.44, 9.2, 9.9, 10.4], "RPBE": [-1.37, 0.39, 9.6, 10.3, 10.8], "bonds_at_the_saddle": "C–C 1.66 Å", "log10_prefactor": 13.7}, {"step": "H2O* → H2O(g)", "times": "16", "values": "as above"}, {"step": "CH* → C* + H*", "times": "2", "rev-vdW-DF2": [0.47, 1.1, 2.6, 4.5, 5.8], "r²SCAN+rVV10": [0.37, 1.05, 3.2, 4.9, 6.2], "optB88-vdW": [0.5, 1.17, 1.9, 3.9, 5.3], "RPBE": [0.54, 1.17, 1.9, 3.9, 5.3], "bonds_at_the_saddle": "C–H 1.53 Å", "log10_prefactor": 14.2}, {"step": "C* + O* → CO*", "times": "2", "rev-vdW-DF2": [-1.25, 1.87, -6.5, -3.0, -0.6], "r²SCAN+rVV10": [-1.18, 2.06, -8.5, -4.7, -2.0], "optB88-vdW": [-1.36, 1.87, -6.5, -3.0, -0.6], "RPBE": [-1.66, 1.83, -6.0, -2.6, -0.3], "bonds_at_the_saddle": "C–O 1.82 Å", "log10_prefactor": 13.4}, {"step": "CO* + O* → CO2*", "times": "5", "values": "as above"}, {"step": "CO2* → CO2(g)", "times": "5", "values": "as above"}, {"step": "H* + O* → OH*", "times": "3", "values": "as above"}]}]}, "competing_reactions": {"fastest_steps_of_each_reactant_and_ligand": {"IrCp(CO)2*": [{"step": "IrCp(CO)2* → IrCp(CO)* + CO*", "values": "as above"}, {"step": "IrCp(CO)2* → Ir(CO)2* + (Cp)*", "rev-vdW-DF2": [-0.21, 0.41, 9.0, 9.7, 10.2], "r²SCAN+rVV10": [-0.23, 0.41, 9.0, 9.7, 10.2], "optB88-vdW": [-0.23, 0.43, 8.7, 9.5, 10.0], "RPBE": [-0.46, 0.43, 8.7, 9.5, 10.0], "bonds_at_the_saddle": "Ir–C 2.40 Å", "log10_prefactor": 13.3}, {"step": "IrCp(CO)2* → Ir(cyclo[CCHCHCHCH])(CO)2* + H*", "rev-vdW-DF2": [-0.34, 0.69, 7.1, 8.2, 9.0], "r²SCAN+rVV10": [-0.44, 0.62, 7.9, 8.9, 9.5], "optB88-vdW": [-0.29, 0.8, 5.9, 7.3, 8.2], "RPBE": [-0.31, 0.69, 7.2, 8.3, 9.0], "bonds_at_the_saddle": "C–H 1.44 Å", "log10_prefactor": 14.3}, {"step": "IrCp(CO)2* → IrCp(CO)2(g)", "rev-vdW-DF2": [3.55, 3.55, -18.5, -11.9, -7.3], "r²SCAN+rVV10": [4.08, 4.08, -24.1, -16.6, -11.3], "optB88-vdW": [3.45, 3.45, -17.4, -11.0, -6.6], "RPBE": [1.36, 1.36, 4.8, 7.3, 9.1], "log10_prefactor": 19.3}], "H2O2*": [{"step": "H2O2* → 2 OH*", "values": "as above"}, {"step": "H2O2* → H2O2(g)", "rev-vdW-DF2": [0.66, 0.66, 9.1, 10.2, 10.9], "r²SCAN+rVV10": [0.84, 0.84, 7.1, 8.6, 9.5], "optB88-vdW": [0.66, 0.66, 9.0, 10.1, 10.9], "RPBE": [0.08, 0.08, 13.0, 13.1, 13.1], "log10_prefactor": 16.0}, {"step": "H2O2* → OOH* + H*", "note": "In DFT further bonds parted beyond its top.", "rev-vdW-DF2": [-0.04, 0.55, 8.3, 9.1, 9.6], "r²SCAN+rVV10": [-0.06, 0.63, 7.6, 8.4, 9.0], "optB88-vdW": [-0.07, 0.58, 8.1, 8.8, 9.4], "RPBE": [0.01, 0.63, 7.5, 8.4, 9.0], "bonds_at_the_saddle": "O–H 1.40 Å", "log10_prefactor": 13.9}], "(Cp)*": [{"step": "(Cp)* → cyclo[CCHCHCHCH]* + H*", "values": "as above"}, {"step": "(Cp)* → CHCHCHCHCH*", "rev-vdW-DF2": [0.11, 1.13, 1.6, 3.7, 5.1], "r²SCAN+rVV10": [0.09, 1.17, 1.3, 3.4, 4.8], "optB88-vdW": [0.15, 1.19, 1.0, 3.2, 4.7], "RPBE": [0.19, 1.21, 0.9, 3.0, 4.5], "bonds_at_the_saddle": "C–C 2.02 Å", "log10_prefactor": 13.6}, {"step": "(Cp)* + O* → cyclo[CCHCHCHCH]* + OH*", "rev-vdW-DF2": [0.86, 1.69, -3.2, -0.3, 1.7], "r²SCAN+rVV10": [0.85, 1.81, -4.5, -1.3, 0.9], "optB88-vdW": [0.92, 1.71, -3.4, -0.5, 1.6], "RPBE": [0.88, 1.71, -3.5, -0.5, 1.5], "bonds_at_the_saddle": "C–H 1.52 Å, H–O 1.18 Å", "log10_prefactor": 14.5}], "CO*": [{"step": "CO* → CO(g)", "rev-vdW-DF2": [2.18, 2.18, -6.5, -2.7, 0.0], "r²SCAN+rVV10": [2.43, 2.43, -9.2, -4.8, -1.8], "optB88-vdW": [2.13, 2.13, -6.0, -2.3, 0.4], "RPBE": [1.8, 1.8, -2.5, 0.7, 2.9], "log10_prefactor": 16.5}, {"step": "CO* → C* + O*", "rev-vdW-DF2": [1.25, 3.12, -20.5, -14.8, -10.8], "r²SCAN+rVV10": [1.18, 3.24, -21.8, -15.9, -11.8], "optB88-vdW": [1.36, 3.23, -21.7, -15.8, -11.7], "RPBE": [1.66, 3.49, -24.5, -18.1, -13.6], "bonds_at_the_saddle": "C–O 1.82 Å", "log10_prefactor": 12.6}]}, "the_precursor_alone": {"about": "One dose and purge of the precursor on the clean face at 400 °C, in rev-vdW-DF2's simulation.", "gases_given_off_less_taken_up_per_nm2": {"CO(g)": 8.4, "IrCp(CO)2(g)": -4.2, "H2(g)": 3.7, "CpH(g)": 0.31}, "left_on_each_nm2": {"CCHCHCHC*": 3.9}, "one_of_its_routes": "IrCp(CO)2(g) → Ir(s) + CCHCHCHC* + 2 CO(g) + H2(g)", "steps": [{"step": "IrCp(CO)2(g) → IrCp(CO)2*", "values": "as above"}, {"step": "IrCp(CO)2* → IrCp(CO)* + CO*", "values": "as above"}, {"step": "IrCp(CO)* → Ir(Cp)* + CO*", "values": "as above"}, {"step": "Ir(Cp)* → Ir* + (Cp)*", "values": "as above"}, {"step": "(Cp)* → cyclo[CCHCHCHCH]* + H*", "values": "as above"}, {"step": "cyclo[CCHCHCHCH]* → CHCHCHCHC*", "values": "as above"}, {"step": "CHCHCHCHC* → CCHCHCHC* + H*", "values": "as above"}, {"step": "CO* → CO(g)", "times": "2", "values": "as above"}, {"step": "2 H* → H2*", "rev-vdW-DF2": [0.96, 1.01, 4.0, 6.0, 7.3], "r²SCAN+rVV10": [1.18, 1.19, 2.2, 4.4, 6.0], "optB88-vdW": [0.88, 0.95, 4.7, 6.5, 7.8], "RPBE": [0.77, 0.93, 4.9, 6.7, 7.9], "bonds_at_the_saddle": "H–H 0.76 Å", "log10_prefactor": 14.9}, {"step": "H2* → H2(g)", "rev-vdW-DF2": [0.05, 0.05, 11.1, 11.0, 11.0], "r²SCAN+rVV10": [0.06, 0.06, 11.0, 10.9, 10.9], "optB88-vdW": [0.06, 0.06, 11.0, 10.9, 10.9], "RPBE": [-0.02, 0.0, 11.8, 11.6, 11.5], "log10_prefactor": 11.4}, {"step": "Ir* → Ir(s)", "values": "as above"}]}, "by_thermodynamics": {"about": "Each reactant's most favourable overall reaction by itself or with the film, whatever its rate, among the calculated solids and this network's gases, by rev-vdW-DF2's free energy at 300 °C.", "IrCp(CO)2": {"reaction": "IrCp(CO)2(g) → Ir(s) + 19/4 C(s) + CO2(g) + 5/4 CH4(g)", "electronic energy, and free energy at 200, 300 and 400 °C with each gas at 1 bar, in eV": {"rev-vdW-DF2": [-3.67, -4.13, -4.22, -4.3], "r²SCAN+rVV10": [-3.79, -4.25, -4.34, -4.42], "optB88-vdW": [-3.68, -4.13, -4.22, -4.31], "RPBE": [-2.6, -3.05, -3.14, -3.23]}, "agreement": "The functionals agree on the sign at 300 °C, where they differ by up to 1.20 eV, or 30% of its mean size."}, "H2O2": {"reaction": "1/2 Ir(s) + H2O2(g) → 1/2 IrO2(s) + H2O(g)", "electronic energy, and free energy at 200, 300 and 400 °C with each gas at 1 bar, in eV": {"rev-vdW-DF2": [-2.42, -2.28, -2.25, -2.22], "r²SCAN+rVV10": [-2.63, -2.5, -2.47, -2.43], "optB88-vdW": [-2.54, -2.4, -2.37, -2.34], "RPBE": [-2.03, -1.9, -1.87, -1.83]}, "agreement": "The functionals agree on the sign at 300 °C, where they differ by up to 0.60 eV, or 27% of its mean size."}}, "decomposition_in_the_gas": {"method": "Single points in Gaussian bases in our DFT code, on PBE0-D3(BJ) structures, for the single steps that a search with the learned potential OrbMol-v2 found likeliest. Saddles have transition-state theory's rates, and bonds that break without one a ceiling, from rejoining at every collision. The rates are for 10 Pa of the vapour in 100 Pa of N2, and are forward ones alone, so less is lost where the products rejoin. Surfaces, chains and routes of several steps aren't counted, and can be far faster. Against 5 measured rates of silanes' and aluminium alkyls' eliminations at high pressure, the rates were off by a mean factor of 18.1 in ωB97M-V, 19.8 in PBE0-D3(BJ) and 86.0 in r²SCAN-D4. As free-energy barriers, in ωB97M-V, 8 differences between them of over 0.2 eV (0.68 on average) were 29% off, and 100% had the right sign. So ωB97M-V missed our pass mark (tenfold, with differences under 50% off and 85% right in sign). No transition metal's rate was checked, nor the slowing at low pressure. These rates aren't in the simulation.", "IrCp(CO)2": {"fastest_at_400_°C": "IrCp(CO)2 → IrCp(CO) + CO", "doubts": ["Some of these results are doubtful; see the notes after them."], "log10 of a ceiling on the calculated channels' forward rate per second at 200, 300 and 400 °C": {"ωB97M-V": [-11.3, -6.1, -2.4], "PBE0-D3(BJ)": [-14.3, -8.5, -4.5], "r²SCAN-D4": [-14.4, -8.6, -4.6], "ωB97M(2)": [-14.0, -8.3, -4.4], "CCSD(T)": [-12.7, -7.2, -3.4]}, "notes_on_the_results": {"doubts": ["The fastest channel, IrCp(CO)2 → IrCp(CO) + CO, needs a change of spin, so its real rate may be lower by many powers of ten."]}}, "H2O2": {"fastest_at_400_°C": "H2O2 → 2 OH", "doubts": ["The total lacks H2O2 → H2 + O2, which has no rate but may be faster."], "log10 of a ceiling on the calculated channels' forward rate per second at 200, 300 and 400 °C": {"ωB97M-V": [-11.9, -8.1, -5.5], "PBE0-D3(BJ)": [-11.1, -7.5, -4.9], "r²SCAN-D4": [-10.5, -7.0, -4.5], "ωB97M(2)": [-12.1, -8.3, -5.6], "CCSD(T)": [-11.5, -7.8, -5.2]}}}}, "simulated_growth": {"about": "Simulated every 25 °C. Growth is the metal's atoms a nm² in the last cycle, and counts from 0.15. It's unlimited, as in chemical vapour deposition, if it's over 30 or if a dose of the precursor by itself still deposits over a quarter as much after 200 to 1,900 s of it, on the shared steps, which lack any traps or routes that this cycle's add. That deposit may then still be changing, by tenfold or more. What one reactant deposits otherwise is named at about that share, and etching is a net loss of the metal. Such rates assume an endless supply of gas. Self-limited growth needn't be saturated, since the cycle may clear the residues that stop a reactant by itself. A window is where growth is self-limited, the metal's share of the deposit is within 9 at.% of the film's, the precursor doesn't go on depositing with its residues, and no foreign solid is named. One is named only if it's favoured at the end of every dose (in unlimited growth, of the precursor's), among the elements and the incomplete set of compounds, nearly all binary, that were calculated. The face also has to hold over one atom a nm² of each of its foreign elements, even if only in whole ligands, so a solid may be favoured within a window too. Of several, the one that gains most for each of its atoms is named, though another may be more stable. All four functionals put every checked deposition from a halide, a carbonyl or RuO4 too far uphill, by about half of its enthalpy's mean size, so a lack of growth, or etching, may be false even where they agree.", "doubt": "As the precursor lands, a ligand already lets go of much of its hold on the metal, so its binding includes that, and its first barriers aren't those of the whole molecule. Whether a search finds such a form is partly chance, and can make similar precursors' binding differ by over 2 eV. The precursor's carbon has no sink in the model's main runs, so any that stays shuts the face, and limits the growth by assumption. A lack of deposition by the precursor alone, or a window's upper end, is therefore no sign that it's stable. In the other limit, if its carbon can also become graphite with no barrier, which may be too easy, the precursor alone first goes on depositing at 450 °C in rev-vdW-DF2. Only bare C atoms and chains become graphite, so any other fragments can jam the face, and delay that by over 100 K. IrO2 or IrO3 leaves as fast as its vapour pressure in the model allows at 325 to 600 and 650 °C in rev-vdW-DF2; 500 to 650 °C in r²SCAN+rVV10; 325 to 650 °C in optB88-vdW. That rate is an upper bound, and the pressure can be several powers of ten off, so any etching, onset or end of growth there is unsure. Up to 400 °C the film is etched as IrO3 in only some functionals (400 °C in rev-vdW-DF2; 100 to 400 °C in RPBE), so that may be their error. At 100 °C that gas's vapour pressure is about 1e-16 Pa in rev-vdW-DF2, 1e-25 Pa in r²SCAN+rVV10, 1e-17 Pa in optB88-vdW and 1e3 Pa in RPBE. Whether rev-vdW-DF2 has a window rests on which adsorbates are assumed to crowd each other.", "rev-vdW-DF2": {"outcomes": {"50 to 125 °C": "no growth of Ir, with solid C favoured", "150 to 200 °C": "no growth of Ir, with solid IrO2 favoured", "225 to 250 °C": "no growth of Ir, with solid C favoured", "275 to 375 °C": "self-limited growth", "400 to 650 °C": "etching"}, "°C": [100, 150, 200, 250, 300, 350, 400], "Ir in a cycle": [0, 0, 0, 0, 4.9, 3.9, -2.7], "Ir from the precursor alone, with no sink for its carbon": [0, 0.024, 0, 0, 0, 0, 0], "Ir from the precursor alone, if its residues can form solids, and its carbon graphite, with no barrier": [0, 0.024, 0, 0, 0, 0, 0], "earlier_cycles_that_did_grow_where_the_last_doesn't,_if_ten_or_more": {"225 °C": 13, "250 °C": 13}, "C left in broken ligands by its first dose": [8.5, 6.3, 13, 19, 19, 19, 19], "at_250_°C_where_the_cycles_give_no_growth": {"left_on_each_nm2": {"O*": 11, "CCHCHC*": 4.4}}}, "r²SCAN+rVV10": {"outcomes": {"50 to 175 °C": "no growth of Ir, with solid C favoured", "200 to 275 °C": "no growth of Ir, with solid IrO2 favoured", "300 to 575 °C": "self-limited growth", "600 to 650 °C": "etching"}, "°C": [100, 150, 200, 250, 300, 350, 400], "Ir in a cycle": [0, 0, 0, 0, 6.0, 5.1, 4.3], "Ir from the precursor alone, with no sink for its carbon": [0, 0.024, 0, 0, 0, 0, 0], "Ir from the precursor alone, if its residues can form solids, and its carbon graphite, with no barrier": [0, 0.024, 0, 0, 0, 0, 0], "earlier_cycles_that_did_grow_where_the_last_doesn't,_if_ten_or_more": {"250 °C": 12, "275 °C": 13}, "C left in broken ligands by its first dose": [5.2, 5.3, 6.8, 19, 19, 19, 19], "at_275_°C_where_the_cycles_give_no_growth": {"left_on_each_nm2": {"O*": 13, "CCHCHC*": 4.4}, "most_limiting_step": "The face is still slowly filling with C, of which the doses remove less than they bring."}}, "optB88-vdW": {"outcomes": {"50 to 100 °C": "no growth of Ir, with solid C favoured", "125 to 175 °C": "no growth of Ir, with solid IrO2 favoured", "200 to 275 °C": "no growth of Ir, with solid C favoured", "300 to 400 °C": "self-limited growth", "425 to 650 °C": "etching"}, "°C": [100, 150, 200, 250, 300, 350, 400], "Ir in a cycle": [0, 0, 0, 0, 4.7, 4.4, 2.4], "Ir from the precursor alone, with no sink for its carbon": [0, 0.019, 0, 0, 0, 0, 0], "Ir from the precursor alone, if its residues can form solids, and its carbon graphite, with no barrier": [0, 0.019, 0, 0, 0, 0, 0], "earlier_cycles_that_did_grow_where_the_last_doesn't,_if_ten_or_more": {"275 °C": 17}, "C left in broken ligands by its first dose": [2.9, 2.2, 2.5, 17, 19, 19, 19], "at_275_°C_where_the_cycles_give_no_growth": {"left_on_each_nm2": {"O*": 9.4, "CCHCHC*": 4.4, "IrO3*": 0.27}}}, "RPBE": {"outcomes": {"50 to 75 °C": "no growth of Ir, with solid C favoured", "100 to 325 °C": "etching, with solid C favoured", "350 to 650 °C": "etching"}, "°C": [100, 150, 200, 250, 300, 350, 400], "Ir in a cycle": [-0.31, -2.2, -8.8, -26, -60, -110, -200], "Ir from the precursor alone, with no sink for its carbon": [0, 0, 0, 0, 0.0099, 0.014, 0], "Ir from the precursor alone, if its residues can form solids, and its carbon graphite, with no barrier": [0, 0, 0, 0, 0.01, 0.017, 2.1], "still_changing_in_the_last_cycle": "50 and 100 °C", "earlier_cycles_that_did_grow_where_the_last_doesn't,_if_ten_or_more": {"75 °C": 29}, "C left in broken ligands by its first dose": [0, 0, 0, 0.023, 0.49, 5.5, 13], "at_75_°C_where_the_cycles_give_no_growth": {"left_on_each_nm2": {"O*": 7.4, "CCHCHC*": 3.5, "CH*": 1.6, "IrO2*": 0.25}}}, "rev-vdW-DF2, if every adsorbate crowds every other": {"50 to 125 °C": "no growth of Ir, with solid IrO2 favoured", "150 to 350 °C": "no growth of Ir, with solid C favoured", "375 to 500 °C": "etching, with solid C favoured", "525 to 650 °C": "etching"}}, "one_simulated_cycle": {"about": "Cycle 4 of rev-vdW-DF2's simulation at 325 °C, on each nm². Only the largest amounts are given.", "doses": [{"dose": "IrCp(CO)2", "gases_given_off_less_taken_up": {"CO2(g)": 6.3, "IrCp(CO)2(g)": -4.8, "CO(g)": 4.6, "H2(g)": 3.4, "CpH(g)": 0.83, "H2O(g)": 0.7, "C2H2(g)": 0.073}, "left_after_its_purge": {"CCHCHCHC*": 2.8, "CCHCHC*": 1.1, "O*": 0.33}}, {"dose": "H2O2", "gases_given_off_less_taken_up": {"H2O(g)": 79, "H2O2(g)": -74, "CO2(g)": 18, "O2(g)": 12, "H2(g)": 0.36, "IrO3(g)": 0.12, "CO(g)": 0.048}, "left_after_its_purge": {"O*": 8.7}}]}, "simulated_window_up_to_400_°C": {"rev-vdW-DF2": "275 to 375 °C", "r²SCAN+rVV10": "300 to 400 °C", "optB88-vdW": "300 to 400 °C", "RPBE": "none", "agreement": "The functionals disagree on whether there is one.", "rev-vdW-DF2, if every adsorbate crowds every other": "none", "rev-vdW-DF2, if the steps whose tops weren't found have no barrier": "275 to 375 °C", "what the precursor's own deposition leaves of each window if its carbon can also become graphite with no barrier": {"rev-vdW-DF2": "275 to 375 °C", "r²SCAN+rVV10": "300 to 400 °C", "optB88-vdW": "300 to 400 °C"}, "caveat": "Within rev-vdW-DF2's window, a long dose of the precursor by itself favours solid C. It might go on decomposing on that solid, which the model can't show, so a real window may end far lower.", "solids_within_a_cycle": "At 325 °C rev-vdW-DF2 favours solid C after IrCp(CO)2, by 1.13 eV an atom; and IrO2 after H2O2, by 0.42 eV an atom. The model keeps such atoms on top, for another dose to remove, so a real film may be less pure, or that solid."}}